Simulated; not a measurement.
{"material": "amorphous Pr₀.₉Sr₀.₁O₁.₄₅ on GaN", "family": "amorphous insulators on GaN and silicon carbide", "design": {"channel": "GaN", "host": "Pr", "guest": "Sr", "share": 0.1, "nitrogen": 0}, "what": "one cell of amorphous Pr₀.₉Sr₀.₁O₁.₄₅", "formula": "Pr34Sr4O55", "method": "Quenched from the melt with the learned potential PET-MAD, which also gave the vibrations, and relaxed with its cell in r²SCAN (our DFT code). The gap with vibrations is from one snapshot, so its difference from the gap at rest is noisy. A gap is at Γ. It passes over one filled level for every 20 anions, and up to as many empty ones that are spread over fewer than ten atoms. The optical permittivity is from r²SCAN in VASP.", "check_against_measurements": {"summary": "Barriers for holes were compared with 18 photoemission values from three groups, mostly of simple oxides on GaN. A change of insulator within one group's values was 0.63 eV off, against 1.03 eV for predicting no change, but among the metal oxides alone it was hardly better than predicting no change. Barriers for electrons failed the same check (1.6 eV off, no better than no change), and oxynitrides, the interface's own dipole and the other properties are unchecked.", "properties": {"barrier for holes": {"bar": "missed, with an error in a change of 0.63 eV, where 0.5 was allowed and predicting no change gives 1.03", "least_change_taken_as_resolved": "0.65 eV"}}, "failed": {"barrier for electrons": "an error in a change of 1.63 eV, against a bar of 0.50 and 1.60 for predicting no change"}}, "known_limit": "Against 12 measured cases on GaN and SiC, ten of this method's conduction edges were within about 0.8 eV, as often high as low. MgO's was about 3 eV too low, and that of an oxide of Al and Ti 1.5 eV too high. So a change in the barrier for electrons between insulators was no better than predicting none. Where our DFT code holds a lanthanide's 4f shell in the core, it uses pslibrary's PAW files with an added f projector. That projector was set by agreement with VASP, so a repeat in VASP isn't wholly independent.", "caveats": ["The learned potential treated Pr as La. DFT has Pr with its 4f shell in the core, so the edges leave out any 4f levels.", "By our own rule, a cell is partly crystallised if its cations' strongest Bragg peak is over half a perfect crystal's. Glassy ones have 0.15 to 0.4 of it, and some lie between.", "The hybrid's gaps of these glasses can miss those of real films by about 2 eV either way. Silica's is 9.9 eV against a measured 8.9 (Afanas'ev and Stesmans, 2000), and MgO's barriers on GaN are 2.3 eV for holes and 0.1 for electrons, against a measured 1.2 and 2.8 (Supardan and colleagues, 2019)."], "quench_ps": 13.8, "partly_crystallised": false, "density_g_cm3": 6.095, "optical_permittivity_zz": 4.13, "gap_ev": {"r2scan": 3.396, "hse06": 4.334, "dielectric_dependent_pbe0": 4.997, "dielectric_dependent_pbe0_with_vibrations": 4.731}, "cations": {"Pr": {"anions_around": 6.088, "median_bond_angstrom": 2.431}, "Sr": {"anions_around": 5.75, "median_bond_angstrom": 2.507}}, "largest_force_left_ev_angstrom": 0.02, "structure_from_learned_potential": {"lattice_angstrom": [[11.798, 0.0, 0.0], [0.0, 11.798, 0.0], [0.0, 0.0, 11.798]], "sites_fractional": [["Pr", 0.1169, 0.8156, 0.662], ["Pr", 0.5472, 0.444, 0.2254], ["O", 0.6953, 0.6492, 0.8735], ["Pr", 0.3955, 0.0975, 0.1413], ["O", 0.7919, 0.1087, 0.2759], ["O", 0.3521, 0.2926, 0.4784], ["O", 0.0251, 0.8324, 0.4983], ["Pr", 0.7868, 0.3111, 0.669], ["O", 0.7551, 0.6652, 0.6178], ["Pr", 0.3034, 0.3087, 0.8985], ["O", 0.6219, 0.8733, 0.5009], ["O", 0.6729, 0.5919, 0.293], ["Pr", 0.8322, 0.8349, 0.5398], ["Sr", 0.048, 0.1042, 0.698], ["O", 0.6962, 0.0418, 0.0029], ["O", 0.2332, 0.7428, 0.993], ["O", 0.7236, 0.7942, 0.1289], ["O", 0.0389, 0.1992, 0.2642], ["O", 0.9394, 0.0074, 0.0103], ["O", 0.4597, 0.5446, 0.7999], ["Pr", 0.7746, 0.6056, 0.1027], ["O", 0.1273, 0.21, 0.8808], ["Pr", 0.8213, 0.9824, 0.8512], ["O", 0.8277, 0.4301, 0.8361], ["Pr", 0.3124, 0.8986, 0.8809], ["O", 0.9401, 0.5722, 0.2052], ["Pr", 0.0574, 0.8484, 0.9998], ["O", 0.1, 0.1841, 0.507], ["O", 0.4697, 0.6928, 0.456], ["Sr", 0.0179, 0.718, 0.3292], ["Pr", 0.6251, 0.4515, 0.8753], ["Pr", 0.1038, 0.4075, 0.5655], ["Pr", 0.7047, 0.2082, 0.121], ["Pr", 0.7099, 0.5197, 0.4799], ["O", 0.4428, 0.262, 0.7507], ["O", 0.4309, 0.6872, 0.1988], ["Pr", 0.136, 0.0035, 0.4022], ["O", 0.6404, 0.9135, 0.7866], ["O", 0.2295, 0.3653, 0.7215], ["Pr", 0.311, 0.5964, 0.3685], ["Pr", 0.285, 0.8334, 0.1959], ["Pr", 0.5714, 0.7173, 0.7456], ["O", 0.2599, 0.8294, 0.3917], ["O", 0.273, 0.5343, 0.556], ["O", 0.4434, 0.0277, 0.954], ["Pr", 0.8863, 0.1743, 0.4369], ["O", 0.1136, 0.439, 0.3659], ["O", 0.9599, 0.668, 0.9799], ["O", 0.3531, 0.4446, 0.2479], ["O", 0.863, 0.3793, 0.4697], ["O", 0.465, 0.7683, 0.9139], ["Pr", 0.5216, 0.2099, 0.4188], ["Pr", 0.5841, 0.8793, 0.0221], ["Sr", 0.2548, 0.584, 0.7593], ["O", 0.8203, 0.8122, 0.3477], ["O", 0.6929, 0.1975, 0.518], ["O", 0.05, 0.5552, 0.7209], ["O", 0.5784, 0.5335, 0.0497], ["O", 0.6373, 0.444, 0.6595], ["Pr", 0.5942, 0.7717, 0.3167], ["Pr", 0.3928, 0.8659, 0.529], ["Pr", 0.3986, 0.6129, 0.0175], ["Pr", 0.2333, 0.2919, 0.308], ["Sr", 0.2969, 0.1653, 0.6184], ["O", 0.2052, 0.9786, 0.5889], ["O", 0.7447, 0.1448, 0.7715], ["O", 0.5383, 0.227, 0.2252], ["O", 0.8695, 0.0372, 0.5769], ["O", 0.3236, 0.7869, 0.7012], ["O", 0.465, 0.0624, 0.5599], ["O", 0.043, 0.8903, 0.2159], ["O", 0.9773, 0.2944, 0.6913], ["Pr", 0.9407, 0.3862, 0.2571], ["Pr", 0.0266, 0.3852, 0.8558], ["Pr", 0.1037, 0.5613, 0.0793], ["Pr", 0.8493, 0.937, 0.2001], ["O", 0.0255, 0.3684, 0.0656], ["O", 0.1224, 0.9258, 0.8253], ["O", 0.7573, 0.3893, 0.1684], ["O", 0.1838, 0.6624, 0.2225], ["O", 0.5555, 0.4092, 0.4304], ["O", 0.9173, 0.8303, 0.7445], ["Pr", 0.4353, 0.4233, 0.6144], ["Pr", 0.0894, 0.151, 0.0705], ["O", 0.4872, 0.9207, 0.1914], ["Pr", 0.8753, 0.6375, 0.7873], ["O", 0.2658, 0.2363, 0.0953], ["Pr", 0.5604, 0.1397, 0.8514], ["Pr", 0.6497, 0.0281, 0.6088], ["O", 0.2254, 0.9791, 0.0598], ["O", 0.2914, 0.0864, 0.3128], ["O", 0.2395, 0.4867, 0.9464], ["O", 0.5734, 0.2799, 0.9779]]}, "structure_after_r2scan": {"lattice_angstrom": [[12.038, -0.604, 0.0], [-0.604, 12.394, 0.094], [0.0, 0.094, 11.022]], "sites_fractional": [["Pr", 0.1088, 0.86, 0.6404], ["Pr", 0.5738, 0.4302, 0.1919], ["O", 0.7135, 0.6453, 0.7725], ["Pr", 0.4062, 0.0747, 0.1556], ["O", 0.86, 0.1325, 0.2538], ["O", 0.3572, 0.2989, 0.4822], ["O", 0.9869, 0.9079, 0.4658], ["Pr", 0.7802, 0.2966, 0.661], ["O", 0.8709, 0.6549, 0.5254], ["Pr", 0.2872, 0.3315, 0.9112], ["O", 0.5635, 0.8272, 0.559], ["O", 0.672, 0.6121, 0.2984], ["Pr", 0.8264, 0.834, 0.5618], ["Sr", 0.074, 0.1255, 0.7305], ["O", 0.6846, 0.0717, 0.0163], ["O", 0.1835, 0.7511, 0.0006], ["O", 0.7021, 0.8129, 0.1364], ["O", 0.1079, 0.1752, 0.2489], ["O", 0.9349, 0.9936, 0.0107], ["O", 0.4629, 0.5535, 0.7833], ["Pr", 0.7957, 0.6469, 0.1282], ["O", 0.1179, 0.2248, 0.9204], ["Pr", 0.8118, 0.0464, 0.8513], ["O", 0.8279, 0.4304, 0.8151], ["Pr", 0.2958, 0.8861, 0.8973], ["O", 0.9303, 0.5583, 0.251], ["Pr", 0.0084, 0.8271, 0.9586], ["O", 0.0742, 0.1828, 0.5175], ["O", 0.3918, 0.7398, 0.4033], ["Sr", 0.0186, 0.7171, 0.3567], ["Pr", 0.6421, 0.4725, 0.8497], ["Pr", 0.121, 0.3811, 0.554], ["Pr", 0.7274, 0.2191, 0.1484], ["Pr", 0.7503, 0.4977, 0.4331], ["O", 0.4462, 0.2994, 0.7776], ["O", 0.4268, 0.683, 0.1846], ["Pr", 0.1502, 0.0409, 0.3972], ["O", 0.663, 0.9047, 0.8034], ["O", 0.2023, 0.3067, 0.7194], ["Pr", 0.3177, 0.5629, 0.3419], ["Pr", 0.29, 0.8084, 0.2182], ["Pr", 0.5624, 0.7343, 0.7441], ["O", 0.206, 0.8605, 0.401], ["O", 0.2932, 0.5173, 0.5511], ["O", 0.4413, 0.0202, 0.9449], ["Pr", 0.8879, 0.1359, 0.4602], ["O", 0.1521, 0.4159, 0.3426], ["O", 0.9396, 0.6403, 0.9633], ["O", 0.3799, 0.4454, 0.1781], ["O", 0.906, 0.3431, 0.4919], ["O", 0.4496, 0.7705, 0.9139], ["Pr", 0.5236, 0.2157, 0.4242], ["Pr", 0.5795, 0.8965, 0.0099], ["Sr", 0.2508, 0.5967, 0.7403], ["O", 0.7392, 0.9108, 0.395], ["O", 0.7009, 0.1757, 0.4955], ["O", 0.0593, 0.5053, 0.7088], ["O", 0.6082, 0.5612, 0.0333], ["O", 0.6584, 0.4307, 0.6296], ["Pr", 0.5752, 0.7763, 0.3211], ["Pr", 0.3683, 0.8842, 0.5262], ["Pr", 0.4159, 0.5961, 0.0114], ["Pr", 0.272, 0.289, 0.2749], ["Sr", 0.3261, 0.1722, 0.6399], ["O", 0.2133, 0.0146, 0.5951], ["O", 0.6728, 0.149, 0.7553], ["O", 0.5481, 0.2146, 0.2208], ["O", 0.8459, 0.0204, 0.6366], ["O", 0.2804, 0.7963, 0.6964], ["O", 0.4696, 0.0624, 0.5634], ["O", 0.9407, 0.7942, 0.1725], ["O", 0.9109, 0.2145, 0.7862], ["Pr", 0.9647, 0.3761, 0.2701], ["Pr", 0.006, 0.3691, 0.8672], ["Pr", 0.0909, 0.5793, 0.0768], ["Pr", 0.8384, 0.9395, 0.2083], ["O", 0.0046, 0.3976, 0.0698], ["O", 0.1297, 0.951, 0.8333], ["O", 0.7583, 0.381, 0.2567], ["O", 0.1775, 0.6472, 0.2526], ["O", 0.5542, 0.415, 0.4075], ["O", 0.9484, 0.7994, 0.7471], ["Pr", 0.4553, 0.4324, 0.6021], ["Pr", 0.1132, 0.0994, 0.0649], ["O", 0.4819, 0.9112, 0.2041], ["Pr", 0.8981, 0.6073, 0.7414], ["O", 0.3049, 0.2128, 0.0749], ["Pr", 0.5471, 0.1808, 0.8918], ["Pr", 0.6409, 0.0096, 0.604], ["O", 0.2366, 0.9652, 0.1055], ["O", 0.3341, 0.1126, 0.3419], ["O", 0.2314, 0.5043, 0.9464], ["O", 0.6285, 0.3249, 0.0024]]}, "run_times": ["r²SCAN and HSE06 on the channel's crystal in our DFT code (4 atoms): 11 s on 16 vCPUs (Intel Xeon).", "melt, quench and vibrations of the glass with PET-MAD, 6 runs (93 atoms): 1,177 to 1,280 s each on 4 vCPUs (Intel Xeon).", "r²SCAN relaxation of the glass in our DFT code, 6 runs (93 atoms): 318 to 1,012 s each on 16 vCPUs (AMD EPYC, Intel Xeon).", "levels of the glass in our DFT code, once with HSE06 and twice with dielectric-dependent PBE0, 6 runs (93 atoms): 207 to 689 s each on 16 vCPUs (AMD EPYC, Intel Xeon).", "melt and quench of the insulator on the channel with PET-MAD, 10 runs (275 atoms): 645 to 2,006 s each on 16 vCPUs (AMD EPYC, Intel Xeon).", "r²SCAN relaxation of the stack in our DFT code, 10 runs (365 atoms): 609 to 1,443 s each on 16 vCPUs (AMD EPYC, Intel Xeon)."]}